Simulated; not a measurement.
{"formula": "PtAlO2", "space_group": "P6_3/mmc", "property": "optical response and colour of a metal", "method": {"name": "r²SCAN", "program": "dft", "known_error": "In our tests on 21 metals, its reflectance near 633 nm missed the measured one by 4 percentage points in the median, but by 19 to 28 in copper, TiN and AuAl₂, and in an earlier test by 38 in VN."}, "notes": ["The spectrum is that of independent particles, without local fields or spin–orbit coupling. The free electrons' damping isn't calculated, but taken as 0.1 eV. The transitions between bands are smeared by 0.1 eV, and their lifetimes, which would smooth peaks and dips, are left out.", "A reflectance is a flat surface's at normal incidence, and the colour is that of its mirror reflection in daylight. They and ε are means over polarisations. The film is free-standing and has that mean ε, and the sunlight is AM1.5G. The sphere is far smaller than the wavelength, and a value for a range is a mean over photon energy. The dip is the lowest clear local minimum from 390 to 750 nm, and its place is only rough.", "The lowest plasmon is taken as the first energy at which ε₁ rises through zero with an ε₂ under 2, or under 5 if that zero is sharp. The strongest peak of energy loss can lie far higher."], "values": {"unscreened_plasma_energy_of_free_electrons_eV": 4.85, "least_unscreened_plasma_energy_over_polarisations_eV": 0.49, "polarisation_of_plasmon_and_onset": "across c", "lowest_plasmon_eV": 5.35, "interband_onset_eV": null, "reflectance_percent": {"450 nm": 32, "550 nm": 28, "633 nm": 40, "650 nm": 42}, "permittivity_at_633_nm": {"ε1": -0.22, "ε2": 3.5}, "dip_in_reflectance": {"wavelength_nm": 560, "reflectance_percent": 28}, "interband_ε2": {"0.5 eV": 14, "0.75 eV": 9.7, "1 eV": 6.8, "1.25 eV": 4.9, "1.5 eV": 4.0, "2 eV": 3.2, "3 eV": 5.2, "5 eV": 1.3}, "plasmonic_quality_−ε1/ε2_at_633_nm": 0.06, "colour_CIELAB": {"L*": 62, "a*": 8, "b*": -1, "C*": 8}, "sunlight_absorbed_by_an_opaque_piece_percent": 53, "daylight_through_a_10_nm_film_percent": 66, "width_of_hyperbolic_range_eV": 1.48, "absorption_of_a_small_sphere_in_water_um2_per_um3": {"400 to 700 nm": 22, "700 to 1350 nm": 6.1}, "mean_interband_ε2_from_800_to_2500_nm": 7.4}, "structure": {"cell": {"a": 2.825, "c": 12.004}, "sites": [["Pt", "2c", "1/3", "2/3", 0.25], ["Al", "2a", 0, 0, 0], ["O", "4f", "1/3", "2/3", 0.0799]], "relaxed_in": "r²SCAN", "starting_structure": "a calculated one from the Alexandria database"}, "ground_state": {"method": "r²SCAN", "program": "dft", "energy_above_hull_meV_per_atom": 0, "magnetic_order": "none"}, "notes_on_the_results": {"notes": ["The free electrons' plasma energy is 4.85 eV (5.9 across c and 0.5 along c). The plasmon is given for light polarised across c, where the crystal conducts best. That polarisation's ε₁ first rises through zero at 2.20 eV, but with an ε₂ of 5.6 that is too damped to count as a plasmon. The lowest zero that is sharp, or has little loss, is the plasmon at 5.35 eV. By axis, the lowest plasmons are: 5.35 eV (a zero at 2.20 eV is too damped) across c and none under 8 eV (a zero at 0.17 eV is too damped) along c.", "Up to 8 eV, the mean ε₂ of the transitions between bands has local peaks of 15 at 0.4 eV, 6.5 at 3.4 eV and 4.7 at 6.0 eV. For light polarised across c, the ε₂ of the transitions between bands is already over 1 at 0.3 eV, the lowest energy that is looked at, so no onset is given. A clear window, in which it stays under 1 just above the plasmon, is looked for only where the plasmon lies under 5 eV.", "At 633 nm, by axis, ε is −3.4 + 5.2i across c and 6.1 + 0.17i along c. Depending on the polarisation, it reflects 50% across c and 18% along c, a contrast of 32 points.", "Between 0.5 and 5 eV, a small sphere of it in water absorbs with its most prominent peak at 4.32 eV, where its cross-section for each volume is 175 μm² per μm³ and ε is −3.3 + 1.8i for the polarisation that absorbs most. The sphere's plasmon needs ε₁ near −3.5 and a small ε₂.", "From 0.3 eV, the lowest energy that is looked at, to 1.78 eV the crystal is hyperbolic: ε₁ is negative for one polarisation and positive for another, and in both larger in size than ε₂. The loss matters least at 0.52 eV, where ε is −114 + 45i across c and 5.1 + 0.37i along c. Its upper end is set by the negative ε₁, and just beyond it ε is −5.6 + 5.7i across c. The next widest such range is from 4.02 to 4.69 eV."]}, "run_times": {"this_property": ["r²SCAN single point with independent-particle optics (8 atoms, 900 k-points, 73 bands, k·p interpolation between the k-points): 37 s on 4 vCPUs (AMD EPYC)."]}}